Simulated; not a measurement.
{"formula": "KNO2", "space_group": "Cm", "property": "piezoelectric response", "method": {"name": "r²SCAN, from the Berry phases and stresses of strained cells, the Born charges and the vibrations at Γ, at 0 K", "program": "dft", "known_error": "In our tests of r²SCAN on three crystals like wurtzite, d₃₃ was 2 to 20% from the measured one, and a soft crystal's coefficients, or those whose electrons' and atoms' parts largely cancel, can be much further off."}, "notes": ["The coefficients are the independent ones of one domain, in Voigt's notation, with x along a and y in the plane of a and b. e is for a held strain, and d for a free crystal. Both change sign in the inverted crystal.", "The remaining notes are on the crystal's structure and ground state.", "The gap in r²SCAN is typically 20 to 30% too narrow, by our tests."], "caution": "Some of these results are doubtful; see the notes after them.", "structure": {"cell": {"a": 6.912, "b": 5.713, "c": 4.098, "beta": 116.6}, "sites": [["K", "2a", 0, 0, 0], ["N", "2a", 0.479, 0, 0.4173], ["O", "4b", 0.0757, 0.3143, 0.566]], "relaxed_in": "r²SCAN", "starting_structure": "a calculated one from the Materials Project"}, "values": {"largest_longitudinal_e_C_per_m2": 0.18, "largest_longitudinal_d_pC_per_N": null, "largest_shear_d_pC_per_N": null, "size_of_hydrostatic_d_pC_per_N": null, "largest_longitudinal_g_mV_m_per_N": null, "largest_thickness_coupling_k2_percent": 4.5, "largest_shear_thickness_coupling_k2_percent": null, "largest_clamped_film_e31f_C_per_m2": 0.29, "largest_harvesting_figure_GPa": null, "e_C_per_m2": {"e11": 0.03, "e12": 0.14, "e13": -0.01, "e15": -0.12, "e24": -0.14, "e26": 0.06, "e31": -0.11, "e32": -0.01, "e33": 0.04, "e35": -0.01}, "d_pC_per_N": null, "elastic_constants_GPa": {"C11": 20.9, "C12": 6.0, "C13": 15.4, "C22": 39.0, "C23": 22.6, "C33": 27.4, "C44": 7.9, "C55": 11.2, "C66": 2.8, "C15": 8.6, "C25": -5.5, "C35": 0.7, "C46": 3.4}}, "ground_state": {"method": "r²SCAN", "program": "dft", "energy_above_hull_meV_per_atom": 16, "magnetic_order": "none"}, "notes_on_the_results": {"notes": ["The longitudinal e is largest in size along (x, y, z) = (−0.58, 0.70, 0.41), at −0.18 C/m². Of that, +0.03 comes from the electrons with the atoms held, and −0.21 from the atoms' shifts, to which the vibration at 87 cm⁻¹ (68% O, 18% N and 14% K, by kinetic energy) gives −0.14.", "A plate's most nearly longitudinal thickness vibration has a coupling k² of up to 4.5%, with the plate's normal along (x, y, z) = (−0.86, 0.44, 0.28). Along it, the static permittivity with the cell held is 4.1, and the stiffness against stretching is 15 GPa. A shear thickness vibration's k² is too unsure to count as a result, since a small error in the forces would change it by more than a quarter.", "In a film that its substrate holds in the plane, the transverse coefficient e₃₁,f, which is the charge on its faces for a stretch in the plane, is up to 0.29 C/m² in size, with the film's normal along (x, y, z) = (−0.57, −0.57, 0.59). With that normal, e₃₁,f is +0.29 C/m² for a stretch along (x, y, z) = (0.20, 0.60, 0.78), against +0.06 for one across that. Of the +0.29, +0.02 comes from the electrons with the atoms held, and +0.27 from the atoms' shifts, to which the vibration at 125 cm⁻¹ (66% N and 33% K, by kinetic energy) gives +0.19. Its square over the permittivity is too unsure to count as a result, since a small error in the forces would change that by more than a quarter.", "The strain coefficients d are too unsure to count one by one, since together they would change by more than a quarter with C₁₁, C₂₂, … C₆₆ each 1 GPa stiffer and the vibrations stiffer by their likely error. Most of that change comes from the elastic constants. So stiffened, the largest longitudinal d would be 21.8 pC/N, a plate's largest voltage coefficient g would be 551 mV m/N and the largest shear coefficient would be 41.3 pC/N. The hydrostatic coefficient is too unsure to count as a result, since a small error in the forces would change it by more than a quarter.", "Those oversensitive figures came out as follows: the shear k² 19.3%, e₃₁,f²/ε 2.3 GPa, the largest longitudinal d 52.0 pC/N, a plate's largest g 1017.0 mV m/N, the largest shear coefficient 107.1 pC/N and the hydrostatic coefficient 15.0 pC/N."]}, "run_times": {"this_property": ["r²SCAN DFPT Γ-point phonons, permittivity and Born charges with their ground state (4 atoms, 120 k-points, further k-points of its own for the field's response): 15 s on 4 vCPUs (AMD EPYC).", "r²SCAN single point with Berry-phase polarisation, 9 runs (4 atoms, 6×6×6 k-mesh): 6 to 8 s each on 4 vCPUs (AMD EPYC), summing to 63 s.", "Together these used 5.2 vCPU-minutes."]}}